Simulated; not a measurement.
{"formula": "CaGa2Al", "space_group": "Cmcm", "property": "orbital make-up of the electronic states", "method": {"name": "r²SCAN, with Löwdin's projections of the states", "program": "our DFT code", "known_error": "In our tests on 61 crystals, our DFT code and VASP agreed within 0.05 eV on a centre and 1 point on a share nine times in ten, but another choice of orbitals often changes a share by 10 to 60% of itself, and typically moves a centre by 0.1 eV, or by 0.3 for an early metal's d and 0.7 for a metal's p."}, "notes": ["Our DFT code projects the states on free atoms' orbitals, made orthogonal by Löwdin's method, and our own script averages over energy, so counts and shares are approximate.", "A shell's centre is the mean energy of the middle 80% of its filled states, over all its element's atoms, and its marks are the means around their 10% and 90% points. Its count includes its share of the bonds, so a formally empty shell has one too.", "Energies are from the Fermi level, and states are counted down to −17 eV. A shell may have gaps between its marks, so its centre is a mean and needn't be a level. Weight in a distant band can pull a mark far out, and the centre too.", "Densities of states are of both spins, and are converged to about 5%, except beside narrow peaks and in dips. Those at the Fermi level are averaged over about 0.1 eV, so beside a steep edge they take in its tail.", "The rest of the states lies in shells that aren't named, such as most elements' outer s, or in no orbital, as between the atoms. Most metals' empty p shells aren't projected on, so their neighbours' counts and shares take in part of that weight.", "The empty d shell of Ca is projected on for the shares, and not for the counts.", "The d shell of Ca is wide enough to take in part of the neighbours' states, so its weight at the Fermi level can be too high."], "structure": {"cell": {"a": 4.344, "b": 11.023, "c": 6.724}, "sites": [["Ca", "4c", 0, 0.081, 0.25], ["Ga", "8f", 0, 0.3808, 0.0534], ["Al", "4c", 0, 0.7939, 0.25]], "relaxed_in": "r²SCAN", "starting_structure": "a calculated one from the Alexandria database"}, "values": {"filled_shells": {"Ga 4s": {"electrons_per_atom": 1.2, "centre_eV": -6.38, "lower_mark_eV": -9.4, "upper_mark_eV": -1.7}, "Ga 4p": {"electrons_per_atom": 2.4, "centre_eV": -3.18, "lower_mark_eV": -7.4, "upper_mark_eV": -0.7}, "Al 3p": {"electrons_per_atom": 2.2, "centre_eV": -3.65, "lower_mark_eV": -8.4, "upper_mark_eV": -1.0}}, "states_at_the_fermi_level_per_eV_per_atom": 0.34, "mean_states_per_eV_per_atom_in_ranges_from_the_fermi_level": {"−1.5 to 0 eV": 0.31, "−0.3 to 0 eV": 0.33, "0 to 0.3 eV": 0.34, "0 to 1.5 eV": 0.41}, "shares_at_the_fermi_level_percent": {"Ga 4p": 44, "Ca 3d": 27, "Ga 4s": 10, "Al 3p": 10, "the rest": 8}, "states_at_the_fermi_level_per_eV_per_atom_of_its_element": {"Ca 3d": 0.37, "Ga 4s": 0.07, "Ga 4p": 0.3, "Al 3p": 0.14}}, "ground_state": {"method": "r²SCAN", "program": "our DFT code", "energy_above_hull_meV_per_atom": 102, "magnetic_order": "none"}, "notes_on_the_results": {"notes": ["Within 1.5 eV of the Fermi level the density of states, per eV and atom and averaged over about 0.1 eV, is highest (0.54) at +1.05 eV. Within 1.5 eV of the Fermi level it is lowest (0.26) at −1.45 eV.", "The remaining notes are on the crystal's structure and ground state.", "Another structure of this formula, one from Alexandria in space group Pnma, lies 85 meV per atom below the crystal."]}, "run_times": {"this_property": ["Our DFT code, r²SCAN single point with density of states, 2 runs (8 atoms, 486 k-points, 2,560-point k-mesh for the density of states): 11 to 39 s each on 16 vCPUs.", "Of these, the runs added for the analysis of the shells (methods run: r²SCAN) used 10 vCPU-minutes.", "Of these, the runs added for the analysis of the Fermi level (methods run: r²SCAN) used 2.9 vCPU-minutes.", "A calculation may also rest on runs that weren't added for it."]}}